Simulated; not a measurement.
{"formula": "ZnTe", "space_group": "P6_3mc", "property": "infrared spectrum", "method": {"name": "r²SCAN+rVV10, from the harmonic vibrations at Γ and the Born charges, with the response to a field in r²SCAN", "program": "dft", "known_error": "In our tests of r²SCAN on 200 measured infrared and Raman lines of 41 crystals, half of the frequencies were within 1.6% and nine in ten within 7%, soft ones worst, but no intensity was compared with a measurement."}, "notes": ["By symmetry, the optical modes are 2E2, seen in Raman spectra alone; A1 + E1, seen in both Raman and infrared spectra; and 2B1, seen in neither.", "The lines are at their harmonic, transverse frequencies. Stability away from Γ wasn't calculated. Intensities are areas, averaged over directions and for a mole of the formula as it's written. A relative one has the largest as 100, and is null where symmetry forbids the line. Brackets give the direction of the field that is absorbed. Only the main shares of the kinetic energy are given. A line with no motion named may still stretch bonds.", "The values leave out spin–orbit coupling.", "The remaining notes are on the crystal's structure and ground state.", "A real form can lie above another if it is made at high pressure or temperature. DFT can also misrank two forms, as r²SCAN puts rutile above anatase, and hcp Co above bcc.", "The gap in r²SCAN+rVV10 is typically 20 to 30% too narrow, by our tests.", "With spin–orbit coupling a gap in r²SCAN+rVV10 is usually too narrow, so it needn't be nearer the real one than the gap without."], "structure": {"cell": {"a": 4.288, "c": 7.066}, "sites": [["Zn", "2b", "1/3", "2/3", 0], ["Te", "2b", "1/3", "2/3", 0.3732]], "relaxed_in": "r²SCAN+rVV10", "starting_structure": "a measured one from the Crystallography Open Database"}, "values": {"infrared_active_lines": 2, "strongest_line_cm-1": 182, "its_intensity_km_per_mol": 165, "total_intensity_km_per_mol": 258, "highest_polar_longitudinal_frequency_cm-1": 209, "lines": [{"frequency_cm-1": 41, "symmetry": "E2", "relative_intensity": null, "raman_active": true, "kinetic_energy": "Te 62%, Zn 38%"}, {"frequency_cm-1": 139, "symmetry": "B1", "relative_intensity": null, "raman_active": false, "kinetic_energy": "Te 79%, Zn 21%"}, {"frequency_cm-1": 176, "symmetry": "E2", "relative_intensity": null, "raman_active": true, "kinetic_energy": "Zn 62%, Te 38%", "motion": "stretches Zn–Te"}, {"frequency_cm-1": 181, "symmetry": "A1 (∥ c)", "relative_intensity": 56, "raman_active": true, "kinetic_energy": "Zn 66%, Te 34%", "motion": "stretches Zn–Te"}, {"frequency_cm-1": 181, "symmetry": "B1", "relative_intensity": null, "raman_active": false, "kinetic_energy": "Zn 79%, Te 21%"}, {"frequency_cm-1": 182, "symmetry": "E1 (⊥ c)", "relative_intensity": 100, "raman_active": true, "kinetic_energy": "Zn 66%, Te 34%", "motion": "stretches Zn–Te"}]}, "measured": ["Measured on ZnTe (F-43m): zone-centre LO phonon 25.5 meV, or 206 cm⁻¹ (300 K).", "Measured on ZnTe (F-43m): zone-centre LO phonon 210 cm⁻¹ (low temperature, from phonon peak separation, cathodoluminescence phonon replicas).", "Measured on ZnTe (zincblende, F-43m): zone-centre LO phonon 208 cm⁻¹."], "ground_state": {"method": "r²SCAN+rVV10", "program": "dft", "energy_above_hull_meV_per_atom": 6, "magnetic_order": "none"}, "notes_on_the_results": {"notes": ["The Born charges, as means over directions and each element's atoms, are 1.95 for Zn and −1.95 for Te.", "The remaining notes are on the crystal's structure and ground state.", "The crystal lies 6 meV per atom above another structure of this formula, a measured one (COD 1523214) in space group F-43m."]}, "run_times": {"this_property": ["r²SCAN+rVV10 finite-difference Γ-point phonons with their ground state (4 atoms, 196 k-points): 54 s on 16 vCPUs (AMD EPYC).", "r²SCAN DFPT permittivity and Born charges with their ground state (4 atoms, 196 k-points, 600-point k-mesh for the field's response in a reduced basis): 2.0 min on 4 vCPUs (AMD EPYC).", "Together these used 22 vCPU-minutes."]}}